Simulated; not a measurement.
{"compound": "Co(C7H10N2)2(C8H5F3NO)2", "formula": "C30H30CoF6N6O2", "g_per_mol": 679.5, "ligands_with_charges_guessed_from_their_bond_lengths": {"C7H10N2": "CN(C)c1ccncc1, bound by 1 N", "C8H5F3NO": "[O-]C(=Cc1ccccn1)C(F)(F)F, bound by 1 N and 1 O"}, "crystal": "The start is a measured structure (at 293 K, Büyükyazi et al., 2014, doi:10.1021/ic501157e; COD 4341188). As it's used here, it's in P-1 and is made of molecules, with 1 C30H30CoF6N6O2 in a primitive cell.", "method": "Plane-wave PAW DFT in VASP 6.6.1, at 520 eV, without spin–orbit coupling. rev-vdW-DF2 relaxed the crystal, with its cell and in its starting symmetry unless a mode at Γ proved clearly unstable, and the free molecule. r²SCAN-D4, r²SCAN+rVV10 and, in all but the dearest crystals, PBE0-D4 are single points on those structures. The compound is taken to stay this crystal and to evaporate whole: melting, other crystal forms, the loss of a ligand and decomposition weren't calculated, so a value doesn't show that it can be sublimed. Each molecule is in a cube that keeps it over 9 Å from its images, with a dipole correction. The crystal's k-mesh is 2×2×2 for its energies, in a primitive cell of 8.6×9.2×10.6 Å. PBE0's exact exchange is cut off at 7 Å in both phases. No larger or smaller molecule was tried in the vapour. Every method shares rev-vdW-DF2's harmonic vibrations. The crystal has no thermal expansion or disorder, which overstates the entropy of sublimation and the pressure. The gas is ideal, with one conformer and any mirror image. Above its melting point the real pressure is the liquid's, which is lower. The vibrations come from finite differences, of 0.007 Å in the gas and 0.015 Å in the crystal, in a cell of 150 atoms at one k-point, with Phonopy and no dipole–dipole correction. Imaginary modes count as real, and none as under 8 cm⁻¹. By our own approximation, each group that can turn has a weak further spring, so that its entropy tends to a free rotor's and doesn't grow without limit.", "known_errors": ["In a check against measurements, rev-vdW-DF2 met our marks for enthalpies and temperatures, but missed our mark for changes between like compounds. They're mostly halides, carbonyls, cyclopentadienyls and β-diketonates, with no amide or alkoxide. Some vibrations, single points and gases' shapes were redone after its first scores.", "On 69 measured crystals the enthalpy's mean error was 13% in rev-vdW-DF2, 13% in r²SCAN-D4, 19% in r²SCAN+rVV10 and 11% in PBE0-D4, with biases of +8%, +3%, +17% and +3%. Part of that is the measurements', as two of one compound differ by 13% on average, in the 39 that have several. In rev-vdW-DF2 the change between 92 like pairs was off by 14 kJ/mol (81% of its mean size), with the right sign in 40 of the 53 changes of 10 kJ/mol or more.", "On 29, the kelvins at which a measured pressure is reached were off by 8%, 12%, 8% and 12%, in that order of methods, and the pressures by a mean 1.0, 1.6, 1.0 and 1.7 powers of ten. For the 16 metal-organics, hypothetical packings included, log10 of the calculated pressure over the measured one averaged +1.2, +1.9, +0.1 and +2.4, and 9 M(acac)3's entropies of sublimation were 12 to 20% too high, which r²SCAN+rVV10's high enthalpies offset.", "Hypothetical packings were off by 24% in 25 enthalpies and 15% in 6 temperatures, in rev-vdW-DF2. The worst temperature, ZrBr4's, was off by -44%.", "A second DFT program, our DFT code, repeated 44 early crystals' static energies on the same structures. It differed by a mean 1.5% in r²SCAN+rVV10, but was always lower in rev-vdW-DF2: by 4 to 7% for compounds with carbon, and by up to 18% for halides.", "In small crystals, 680 eV (six tested) or finer grids (five) moved the static energies by 0.6% at most. Another 3 Å on the least vacuum and the mesh's least repeat (eleven) moved them by up to 0.3%, or 2% in SbI3. A larger cell for the vibrations moved six crystals' entropies by up to 1.6%, and their lowest optical modes by up to 7%, but in 39 whose first cell had forces of over 0.04 eV/Å it moved the entropy by up to 6%, and in 17 of those a low mode by 10 to 58%. ", "For a random 30 early molecules of over 35 atoms, a longer search of the gas's shapes, from another seed, gained at most 0.6 kJ/mol (0.3% of the static energy). "], "spin": {"net_unpaired_electrons": "3", "about": "The lowest that was found in r²SCAN, for the molecule in its starting shape. It's held in both phases, with the crystal's molecules parallel.", "others_in_kJ_per_mol_above_it": {"1": 34, "5": 233}}, "sublimation": [{"change": "Co(C7H10N2)2(C8H5F3NO)2, crystal → Co(C7H10N2)2(C8H5F3NO)2, gas", "static_energy_kJ_per_mol": {"rev-vdW-DF2": 229.2, "r²SCAN-D4": 218.4, "r²SCAN+rVV10": 247.0, "PBE0-D4": 207.6, "range": "39.4 kJ/mol, 17% of their mean size"}, "enthalpy_at_298_K_kJ_per_mol": {"rev-vdW-DF2": 223.9, "r²SCAN-D4": 213.2, "r²SCAN+rVV10": 241.8, "PBE0-D4": 202.4, "range": "39.4 kJ/mol, 18% of their mean size"}, "entropy_at_298_K_and_1_bar_J_per_mol_K": 328, "zero_point_change_kJ_per_mol": -5.6}], "vapour_pressure_over_the_crystal": {"°C": [25, 275, 325, 375], "log10_Pa": {"r²SCAN-D4": [-15.2, 1.6, 3.3, 4.7], "r²SCAN+rVV10": [-20.2, -1.1, 0.8, 2.4], "PBE0-D4": [-13.3, 2.7, 4.2, 5.5]}, "K_at_which_it_is_133_Pa_(1_Torr)": {"rev-vdW-DF2": 591, "r²SCAN-D4": 562, "r²SCAN+rVV10": 640, "PBE0-D4": 533, "range": "107 K, 18% of their mean size"}}, "parts_of_the_first_static_energy_kJ_per_mol": {"parting_the_rigid_molecules_in_rev-vdW-DF2": 236.0, "their_relaxing_in_the_gas_in_rev-vdW-DF2": -6.9, "the_D4_term_of_r²SCAN-D4": 127.2, "the_D4_term_of_PBE0-D4": 208.4}, "in_rev-vdW-DF2": {"mean_bonds_Å": {"measured": {"Co–O": 2.016, "Co–N": 2.17}, "relaxed_crystal": {"Co–O": 2.026, "Co–N": 2.152}, "gas": {"Co–O": 2.009, "Co–N": 2.149}}, "crystal": {"density_g_per_cm3": 1.518, "short_contacts_between_molecules_Å": {"F···H": 2.3, "C···H": 2.72, "H···H": 2.19}, "lowest_optical_modes_at_Γ_cm-1": "22 27 37 47 49 56 58 64 66 67 75 80", "space_group": "P-1", "hall_symbol": "-P 1", "cell_Å_and_degrees": [8.566, 9.152, 10.63, 72.967, 68.929, 83.22], "fractional_sites": "Co 0.5000 0.0000 0.0000; F 0.6925 0.8294 0.3874; F 0.7599 0.5983 0.3608; F 0.9018 0.7958 0.2038; O 0.6094 0.9173 0.1476; N 0.8711 0.2244 0.4426; N 0.2844 0.0677 0.1521; N 0.3947 0.7781 0.0490; C 0.2469 0.4984 0.0986; C 0.9888 0.1246 0.2391; C 0.1650 0.1511 0.3632; C 0.2076 0.6319 0.0094; C 0.3599 0.5075 0.1615; C 0.5514 0.6489 0.2050; C 0.0033 0.1684 0.3519; C 0.1298 0.0785 0.1436; C 0.2975 0.1016 0.2634; C 0.2837 0.7668 0.9888; C 0.4345 0.6482 0.1360; C 0.6251 0.7736 0.2064; C 0.7438 0.7469 0.2891; C 0.7053 0.2308 0.4326; C 0.8931 0.2725 0.5543; H 0.1909 0.3895 0.1172; H 0.8682 0.1259 0.2262; H 0.1872 0.1761 0.4494; H 0.1184 0.6319 0.9574; H 0.3947 0.4057 0.2313; H 0.5805 0.5374 0.2656; H 0.1199 0.0483 0.0547; H 0.4227 0.0871 0.2712; H 0.2575 0.8741 0.9201; H 0.6185 0.2859 0.5102; H 0.6586 0.1154 0.4536; H 0.7056 0.2981 0.3276; H 0.7751 0.3221 0.6105; H 0.9910 0.3600 0.5109; H 0.9284 0.1757 0.6300"}, "gas": {"Co(C7H10N2)2(C8H5F3NO)2": {"search": "The learned potential OrbMol-v2 relaxed 32 shaken starts, with any groups turned, and no other isomer tried. DFT relaxed the shape that it has in the crystal's start, and the potential's lowest. The first ended lower, by 1.5 kJ/mol. It had an imaginary mode, so it was pushed along that and it was relaxed again, which gained under 0.3 kJ/mol, if anything.", "ligand_atoms_at_bonding_distance": "Co has 4 N and 2 O", "dipole_D": 0.0, "symmetry_within_0.3_Å": {"symmetry_number": 1}, "lowest_modes_cm-1": "36i 35i 3i 9 13 22 26 27 31 34 37 39", "structure_Å": "Co 0.000 0.000 0.000; F 1.754 3.562 2.666; F 1.861 4.936 0.957; F -0.091 4.252 1.698; F -1.754 -3.562 -2.666; F -1.861 -4.936 -0.957; F 0.091 -4.252 -1.698; O 0.548 1.636 1.029; O -0.548 -1.636 -1.029; N 3.672 -3.504 3.839; N -3.672 3.504 -3.839; N 1.298 -1.193 1.243; N -1.298 1.193 -1.243; N 1.524 0.406 -1.449; N -1.524 -0.406 1.449; C 3.224 0.886 -3.634; C -3.224 -0.886 3.634; C 2.583 -3.186 1.685; C 2.381 -1.492 3.376; C -2.583 3.186 -1.685; C -2.381 1.492 -3.376; C 2.638 -0.372 -3.449; C -2.638 0.372 3.449; C 2.959 1.880 -2.711; C -2.959 -1.880 2.711; C 1.913 2.694 -0.652; C -1.913 -2.694 0.652; C 2.903 -2.752 2.994; C -2.903 2.752 -2.994; C 1.796 -2.388 0.871; C 1.603 -0.771 2.486; C -1.796 2.388 -0.871; C -1.603 0.771 -2.486; C 1.805 -0.555 -2.354; C -1.805 0.555 2.354; C 2.111 1.633 -1.602; C -2.111 -1.633 1.602; C 1.218 2.623 0.530; C -1.218 -2.623 -0.530; C 1.200 3.846 1.445; C -1.200 -3.846 -1.445; C 4.185 -4.791 3.403; C 3.975 -3.017 5.174; C -4.185 4.791 -3.403; C -3.975 3.017 -5.174; H 3.879 1.081 -4.486; H -3.879 -1.081 4.486; H 2.936 -4.140 1.296; H 2.576 -1.069 4.360; H -2.936 4.140 -1.296; H -2.576 1.069 -4.360; H 2.812 -1.196 -4.142; H -2.812 1.196 4.142; H 3.403 2.872 -2.815; H -3.403 -2.872 2.815; H 2.417 3.633 -0.877; H -2.417 -3.633 0.877; H 1.541 -2.723 -0.136; H 1.203 0.207 2.764; H -1.541 2.723 0.136; H -1.203 -0.207 -2.764; H 1.297 -1.507 -2.190; H -1.297 1.507 2.190; H 4.767 -5.240 4.216; H 4.845 -4.689 2.523; H 3.369 -5.486 3.140; H 4.595 -3.756 5.693; H 3.057 -2.860 5.767; H 4.531 -2.063 5.142; H -4.767 5.240 -4.216; H -4.845 4.689 -2.523; H -3.369 5.486 -3.140; H -4.595 3.756 -5.693; H -3.057 2.860 -5.767; H -4.531 2.063 -5.142"}}}, "doubts": ["Some of these results are doubtful; see the notes after them."], "notes_on_the_results": {"doubts": ["Free Co(C7H10N2)2(C8H5F3NO)2 has an imaginary mode, of 36i cm⁻¹, so the entropy is less sure.", "Free Co(C7H10N2)2(C8H5F3NO)2 has 3 modes under 15 cm⁻¹ in size. Unless it's only a group's turning, such a mode swings too far in the harmonic model, and each may overstate the pressure two to four times."]}, "run_times": ["r²SCAN single point on a molecule, to choose its spin, in VASP, 3 runs (75 atoms): 234 to 470 s each on 32 vCPUs (AMD EPYC).", "rev-vdW-DF2 relaxation of a crystal and its cell in VASP (75 atoms): 3,355 s on 16 vCPUs (AMD EPYC).", "rev-vdW-DF2 force constants of a crystal by finite differences in VASP, 5 runs (150 atoms): 5,066 to 6,088 s each on 16 vCPUs (AMD EPYC, Intel Xeon).", "phonons and free energies from the force constants, in Phonopy (75 atoms): 4 s on 4 vCPUs (AMD EPYC).", "single points on a crystal, up to r²SCAN+rVV10, in VASP (75 atoms): 1,608 s on 16 vCPUs (AMD EPYC).", "single points on a crystal, up to PBE0, in VASP (75 atoms): 6,544 s on 32 vCPUs (AMD EPYC).", "rev-vdW-DF2 single point on a molecule in its crystal's shape, in VASP (75 atoms): 2,087 s on 32 vCPUs (AMD EPYC).", "a search of a molecule's shapes, with the learned potential OrbMol-v2 (75 atoms): 242 s on 8 vCPUs (Intel Xeon).", "rev-vdW-DF2 relaxation of a molecule in VASP, 3 runs (75 atoms): 2,690 to 6,402 s each on 32 vCPUs (AMD EPYC).", "rev-vdW-DF2 force constants of a molecule by finite differences in VASP, 18 runs (75 atoms): 3,375 to 9,437 s each on 32 vCPUs (AMD EPYC, Intel Xeon).", "single points on a molecule, up to r²SCAN+rVV10, in VASP (75 atoms): 3,914 s on 32 vCPUs (AMD EPYC).", "single points on a molecule, up to PBE0, in VASP (75 atoms): 5,832 s on 32 vCPUs (AMD EPYC)."]}